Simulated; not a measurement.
{"formula": "NaFeAlH6", "space_group": "P312", "property": "relaxed structure and formation energy", "method": {"name": "r²SCAN", "program": "dft", "known_error": "On compounds other than oxides and halides in our tests, it missed measured formation enthalpies by 0.06 eV per atom and volumes by 1.6% on average. Its competing phases and elements may have used any of our builds. Put on one zero, their energies agreed within 0.13 meV per atom in nine of ten, but about one magnetic run in fifty ended in another state."}, "notes": ["A learned potential took the relaxation's first steps, and DFT finished it. No distortion of lower symmetry was looked for, except any that an order of spins or orbitals brings, so the crystal may be unstable against one.", "The hull is built from a list of measured and predicted phases of these elements, in the same method. Most of those were relaxed by a learned potential and then loosely by DFT, which in a few left the potential's cell as it was.", "In our tests the cohesive energies of 22 transition metals missed by 0.4 eV per atom on average, and a compound carries its elements' errors in proportion.", "The formation energy leaves out zero-point energy, which matters with so much hydrogen.", "Our list of phases has no other structure of this formula, so none was compared.", "The gap in r²SCAN is typically 20 to 30% too narrow, by our tests."], "values": {"formation_energy_eV_per_atom": -0.204, "energy_above_hull_meV_per_atom": 0, "cohesive_energy_eV_per_atom": 2.8, "band_gap_eV": 1.71, "gap_is_direct": false, "least_direct_gap_eV": 1.73, "density_g_per_cm3": 2.32, "volume_Å3_per_atom": 8.88, "magnetic_order": "none", "dimensions_of_bonding": 3, "is_polar": false, "nearest_neighbours_Å": {"Fe–H": 1.58, "Al–H": 1.79, "Na–H": 2.2}, "neighbours": {"Na": "6 H at 2.20 Å", "Fe": "6 H at 1.58 Å and 3 Al at 2.46 Å [FeH₆ octahedron, angles 85 to 97°]", "Al": "6 H at 1.79 Å and 3 Fe at 2.46 Å [AlH₆ octahedron, angles 79 to 96°]", "H": "1 Fe at 1.58 Å, 1 Al at 1.79 Å and 1 Na at 2.20 Å"}, "shortest_distances_of_other_pairs_Å": {"Na–Fe": 3.53, "Na–Al": 3.53}, "lowest_mixture_of_other_formulas": [{"formula": "FeAl2H8", "space_group": "C2/m", "share_of_atoms": 0.543, "formation_energy_eV_per_atom": -0.104, "structure_is_by_analogy": true}, {"formula": "Na3FeH7", "space_group": "P4_2/mnm", "share_of_atoms": 0.407, "formation_energy_eV_per_atom": -0.223, "structure_is_from": "OQMD"}, {"formula": "Fe2Al", "space_group": "P-3m1", "share_of_atoms": 0.037, "formation_energy_eV_per_atom": -0.227, "structure_is_from": "Alexandria"}, {"formula": "H2", "share_of_atoms": 0.012}], "energy_above_that_mixture_meV_per_atom": -48}, "structure": {"cell": {"a": 4.269, "c": 5.063}, "sites": [["Na", "1a", 0, 0, 0], ["Fe", "1d", "1/3", "2/3", 0.5], ["Al", "1f", "2/3", "1/3", 0.5], ["H", "6l", 0.0395, 0.3831, 0.3057]], "relaxed_in": "r²SCAN", "before_relaxation": {"source": "a calculated one from the Alexandria database", "space_group": "P312", "cell": {"a": 4.263, "c": 5.098}, "sites": [["Na", "1a", 0, 0, 0], ["Fe", "1d", "1/3", "2/3", 0.5], ["Al", "1f", "2/3", "1/3", 0.5], ["H", "6l", 0.0443, 0.3832, 0.3036]]}}, "notes_on_the_results": {"notes": ["Through its 6 H, Na shares corners with 6 Fe and 6 Al. Through its 6 H, Fe shares edges with 3 Al, and corners with 6 Na. Through its 6 H, Al shares edges with 3 Fe, and corners with 6 Na.", "The formation energy is relative to bcc Na, ferromagnetic bcc Fe, fcc Al and H₂ molecules.", "The relaxed crystal is itself among the listed phases, one from Alexandria.", "No moments survive from a start with parallel spins.", "The band gap is indirect, from a point near k = (0.67, −0.33, 0.37) to a point near k = (0.33, 0.33, 0.44). At their nearest, the two edges' k-points lie 0.23 Å⁻¹ apart. The least direct gap lies at a point near k = (0.33, 0.33, 0.46). Here k is in the reciprocal axes of the conventional cell."]}, "run_times": {"relaxation_and_ground_state": ["The learned potential PET-OMat, first guess at the structure, which DFT may not use (9 atoms): 8 s on 4 vCPUs (Intel Xeon).", "r²SCAN single point, 2 runs (9 atoms): 7 s (150 k-points, spin-polarised) and 15 s (648 k-points) on 4 vCPUs (Intel Xeon).", "r²SCAN relaxation (9 atoms, 150 k-points, 7 steps): 8 s on 4 vCPUs (AMD EPYC 9R45).", "r²SCAN single point with band energies, 3 runs (9 atoms, 150 k-points): from 3 s (bands at 96 k-points) to 13 s (bands at 48 k-points) on 4 vCPUs, summing to 24 s.", "Together these used 4.1 vCPU-minutes."]}}